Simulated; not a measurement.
{"formula": "Na3POS3", "space_group": "Cmc2_1", "property": "effective masses", "method": {"name": "r²SCAN without spin–orbit coupling or phonons, as the bare bands' conductivity masses, averaged over each edge's carriers at 300 K", "program": "The DFT code and BoltzTraP2 26.3.1", "known_error": "We have no test on bands as narrow as its holes', whose masses depend strongly on the functional, and whose real carriers often hop as small polarons, while in our tests the electrons' masses of 12 semiconductors were 8% off HSE06's."}, "notes": ["A carrier's mass is the harmonic mean over directions.", "The distance to the next band is the least at one k-point, among the states within 0.1 eV of the edge.", "The remaining notes are on the crystal's structure and ground state.", "The gap in r²SCAN is typically 20 to 30% too narrow, by our tests."], "structure": {"cell": {"a": 9.51, "b": 11.568, "c": 5.89}, "sites": [["Na", "4a", 0, 0.1293, 0], ["Na", "8b", 0.202, 0.3825, 0.0459], ["P", "4a", 0, 0.2942, 0.4355], ["O", "4a", 0, 0.3033, 0.1765], ["S", "4a", 0, 0.1199, 0.5208], ["S", "8b", 0.1792, 0.3674, 0.5626]], "relaxed_in": "r²SCAN", "starting_structure": "a measured one from the Crystallography Open Database"}, "values": {"electron_mass_mₑ": 0.63, "electron_masses_by_direction_mₑ": {"along b": 0.46, "along a": 0.47, "along c": 2.2}, "electron_density_of_states_mass_mₑ": 0.73, "effective_density_of_conduction_states_at_300_K_per_cm3": 1.5e+19, "conduction_bottom_at": "Γ", "distance_to_the_next_conduction_band_eV": 0.18, "hole_mass_mₑ": 6.3, "hole_masses_by_direction_mₑ": {"along b": 3.8, "along a": 7.0, "along c": 14}, "hole_density_of_states_mass_mₑ": 6.6, "effective_density_of_valence_states_at_300_K_per_cm3": 4.2e+20, "valence_top_at": "Γ", "distance_to_the_next_valence_band_eV": 0.0}, "ground_state": {"method": "r²SCAN", "program": "dft", "energy_above_hull_meV_per_atom": 0, "magnetic_order": "none"}, "run_times": {"this_property": ["r²SCAN single point with band energies, 5 runs (16 atoms, 32 k-points): from 10 s (bands at 39 k-points) to 26 s (bands at 320 k-points) on 16 vCPUs (AMD EPYC), summing to 98 s.", "r²SCAN single point with band energies (16 atoms, 32 k-points, bands at 21 k-points): 17 s on 4 vCPUs (AMD EPYC).", "BoltzTraP2, band interpolation and Boltzmann transport (16 atoms, 8 bands, 432 irreducible k-points): 13 s on 4 vCPUs (AMD EPYC).", "Together these used 28 vCPU-minutes."]}}